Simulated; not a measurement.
{"formula": "KLiS", "space_group": "P6_3/mmc", "property": "orbital make-up of the electronic states", "method": {"name": "r²SCAN, with Löwdin's projections of the states", "program": "our DFT code", "known_error": "In our tests on 61 crystals, our DFT code and VASP agreed within 0.05 eV on a centre and 1 point on a share nine times in ten, but another choice of orbitals often changes a share by 10 to 60% of itself, and typically moves a centre by 0.1 eV, or by 0.3 for an early metal's d and 0.7 for a metal's p."}, "notes": ["Our DFT code projects the states on free atoms' orbitals, made orthogonal by Löwdin's method, and our own script averages over energy, so counts and shares are approximate.", "A shell's centre is the mean energy of the middle 80% of its filled states, over all its element's atoms, and its marks are the means around their 10% and 90% points. Its count includes its share of the bonds, so a formally empty shell has one too.", "Energies are from the valence-band top, and states are counted down to −17 eV. A shell may have gaps between its marks, so its centre is a mean and needn't be a level. Weight in a distant band can pull a mark far out, and the centre too.", "The shares of the highest filled and the lowest empty state are means over any states that are degenerate with them. Those within 0.3 eV can differ, since a flatter band nearby can outweigh that state.", "The remaining notes are on the crystal's structure and ground state.", "A real form can lie above another if it is made at high pressure or temperature. DFT can also misrank two forms, as r²SCAN puts rutile above anatase, and hcp Co above bcc.", "The gap in r²SCAN is typically 20 to 30% too narrow, by our tests."], "caution": "Some of these results are doubtful; see the notes after them.", "values": {"filled_shells": {"K 3p": {"electrons_per_atom": 6.0, "centre_eV": -12.95, "lower_mark_eV": -13.1, "upper_mark_eV": -12.9}, "S 3p": {"electrons_per_atom": 5.4, "centre_eV": -0.79, "lower_mark_eV": -1.5, "upper_mark_eV": -0.4}}, "shares_within_0.3_eV_of_the_valence_band_top_percent": {"S 3p": 97, "the rest": 3}, "shares_within_0.3_eV_of_the_conduction_band_bottom_percent": {"S 3p": 3, "the rest": 97}, "shares_of_the_highest_filled_state_percent": {"S 3p": 98, "the rest": 2}, "shares_of_the_lowest_empty_state_percent": {"the rest": 100}}, "structure": {"cell": {"a": 4.194, "c": 8.953}, "sites": [["K", "2a", 0, 0, 0], ["Li", "2c", "1/3", "2/3", 0.25], ["S", "2d", "1/3", "2/3", 0.75]], "relaxed_in": "r²SCAN", "starting_structure": "a calculated one from the Materials Project"}, "ground_state": {"method": "r²SCAN", "program": "our DFT code", "energy_above_hull_meV_per_atom": 51, "magnetic_order": "none"}, "notes_on_the_results": {"notes": ["The highest energy at which K 3p holds most of the states is −12.79 eV, and the next band begins 2.00 eV above that.", "The rest of the states lies in shells that aren't named, such as most elements' outer s, or in no orbital, as between the atoms. At the conduction-band bottom it is so large that the named shells are a poor description. Most metals' empty p shells aren't projected on, so their neighbours' counts and shares take in part of that weight.", "The remaining notes are on the crystal's structure and ground state.", "The crystal lies 51 meV per atom above another structure of this formula, one from the Materials Project in space group P4/nmm."]}, "run_times": {"this_property": ["Our DFT code, r²SCAN single point with density of states (6 atoms, 147 k-points, 1,575-point k-mesh for the density of states): 10 s on 4 vCPUs (AMD EPYC)."]}}